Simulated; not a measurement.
{"formula": "CeCu4Al8", "space_group": "I4/mmm", "property": "plasma frequency and Fermi velocity", "method": {"name": "r²SCAN", "program": "The DFT code and BoltzTraP2 26.3.1", "known_error": "In our tests on 28 metals, its plasma frequencies missed the measured ones by 13% in the median and were mostly too high, most of all in the magnets Fe and FeSn, at 1.7 and 2.6 times the measured."}, "notes": ["BoltzTraP2 interpolated the bands from 4552 irreducible k-points. The sums over the Fermi surface are at 300 K, without spin–orbit coupling. The plasma frequency is Drude's, unscreened. All electrons are taken to have one mean free path λ, which isn't calculated. Correlations that make electrons heavier are left out.", "These are the figures of the magnetic order that is given, and can change much with that order.", "Where Ce's 4f states lie at the Fermi level, their correlation can make the real velocity and plasma frequency far lower.", "The remaining notes are on the crystal's structure and ground state.", "r²SCAN leaves the 4f electron of trivalent Ce at the Fermi level, which can make an insulator a metal. A partly filled 4f shell has several states in r²SCAN, and a calculation can end in one that is up to 0.1 eV per atom above the lowest.", "r²SCAN can give a metal moments that are too large, or that the real one lacks, and can choose the wrong order."], "caution": "The crystal's structure or ground state is in some doubt; see the notes after the results.", "structure": {"cell": {"a": 8.811, "c": 5.119}, "sites": [["Ce", "2a", 0, 0, 0], ["Cu", "8f", 0.25, 0.25, 0.25], ["Al", "8i", 0.3487, 0, 0], ["Al", "8j", 0.2785, 0.5, 0]], "relaxed_in": "r²SCAN", "starting_structure": "a calculated one from the Materials Project"}, "values": {"plasma_frequency_eV": 3.78, "rms_fermi_velocity_1e5_m_per_s": 5.56, "resistivity_times_mean_free_path_1e-16_ohm_m2": 20.6, "lowest_plasma_frequency_eV": 3.74, "highest_plasma_frequency_eV": 3.85, "resistivity_times_mean_free_path_along_best_axis_1e-16_ohm_m2": 19.0, "resistivity_times_mean_free_path_along_worst_axis_1e-16_ohm_m2": 21.5}, "ground_state": {"method": "r²SCAN", "program": "dft", "energy_above_hull_meV_per_atom": 0, "magnetic_order": "antiferromagnetic", "kind_of_order_is_decided_in_this_method": false}, "notes_on_the_results": {"notes": ["The plasma frequency is 3.74 eV in the ab plane and 3.85 along c, with a root mean square of 3.78. On their own k-mesh, these sums have 0.27 states per eV and atom at the Fermi level.", "The resistivity times λ is 21.5 × 10⁻¹⁶ Ω m² in the ab plane and 19.0 along c, with a harmonic mean of 20.6.", "The remaining notes are on the crystal's structure and ground state.", "The magnetic order is undecided, since the lowest states are too close to rank with confidence."]}, "run_times": {"this_property": ["r²SCAN single point with band energies, 37 runs (26 atoms, 240 k-points, spin-polarised): from 92 s (bands at 40 k-points) to 3.3 min (bands at 279 k-points) on 16 vCPUs (AMD EPYC), summing to 94 min.", "BoltzTraP2, band interpolation and Boltzmann transport, 5 runs (26 atoms): from 5 s (24 bands, 40 irreducible k-points) to 27 s (26 bands, 1,679 irreducible k-points) on 4 vCPUs (AMD EPYC), summing to 57 s.", "BoltzTraP2, band interpolation and Boltzmann transport (26 atoms, 26 bands, 4,552 irreducible k-points): 1.7 min on 32 vCPUs (AMD EPYC).", "Together these used 26 vCPU-hours."]}}